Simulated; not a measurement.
{"formula": "ScHfPdPt", "space_group": "F-43m", "property": "optical response and colour of a metal", "method": {"name": "r²SCAN", "program": "dft", "known_error": "In our tests on 21 metals, its reflectance near 633 nm missed the measured one by 4 percentage points in the median, but by 19 to 28 in copper, TiN and AuAl₂, and in an earlier test by 38 in VN."}, "notes": ["The spectrum is that of independent particles, without local fields or spin–orbit coupling. The free electrons' damping isn't calculated, but taken as 0.1 eV. The transitions between bands are smeared by 0.1 eV, and their lifetimes, which would smooth peaks and dips, are left out.", "A reflectance is a flat surface's at normal incidence, and the colour is that of its mirror reflection in daylight. They and ε are means over polarisations. The film is free-standing and has that mean ε, and the sunlight is AM1.5G. The sphere is far smaller than the wavelength, and a value for a range is a mean over photon energy. The dip is the lowest clear local minimum from 390 to 750 nm, and its place is only rough.", "The lowest plasmon is taken as the first energy at which ε₁ rises through zero with an ε₂ under 2, or under 5 if that zero is sharp. The strongest peak of energy loss can lie far higher. Over 8 eV ε₁ often grazes zero, so the plasmon can be many eV wide, and another zero could have counted. Its energy hasn't been tested against measurement."], "structure": {"cell": {"a": 6.599}, "sites": [["Sc", "4a", 0, 0, 0], ["Hf", "4b", 0.5, 0.5, 0.5], ["Pd", "4c", 0.25, 0.25, 0.25], ["Pt", "4d", 0.75, 0.75, 0.75]], "relaxed_in": "r²SCAN", "starting_structure": "a calculated one from the Alexandria database"}, "values": {"unscreened_plasma_energy_of_free_electrons_eV": 5.73, "lowest_plasmon_eV": 12.53, "interband_onset_eV": null, "reflectance_percent": {"450 nm": 16, "550 nm": 49, "633 nm": 62, "650 nm": 63}, "permittivity_at_633_nm": {"ε1": -6.8, "ε2": 7.8}, "dip_in_reflectance": {"wavelength_nm": 440, "reflectance_percent": 16}, "interband_ε2": {"0.5 eV": 100, "0.75 eV": 30, "1 eV": 13, "1.25 eV": 8.5, "1.5 eV": 8.8, "2 eV": 6.9, "3 eV": 3.2, "5 eV": 16}, "plasmonic_quality_−ε1/ε2_at_633_nm": 0.88, "colour_CIELAB": {"L*": 76, "a*": -1, "b*": 41, "C*": 41}, "sunlight_absorbed_by_an_opaque_piece_percent": 37, "daylight_through_a_10_nm_film_percent": 55, "absorption_of_a_small_sphere_in_water_um2_per_um3": {"400 to 700 nm": 30, "700 to 1350 nm": 6.4}, "mean_interband_ε2_from_800_to_2500_nm": 24}, "ground_state": {"method": "r²SCAN", "program": "dft", "energy_above_hull_meV_per_atom": 85, "magnetic_order": "none"}, "notes_on_the_results": {"notes": ["The mean ε₁ first rises through zero at 2.60 eV, but with an ε₂ of 3.4 that is too damped to count as a plasmon. With such a loss a zero counts only if its width is under a fifth of its energy, and this one's width is 0.60 eV. The lowest zero that is sharp, or has little loss, is the plasmon at 12.53 eV.", "Up to 8 eV, the mean ε₂ of the transitions between bands has a local peak of 18 at 4.8 eV. It is already over 1 at 0.3 eV, the lowest energy that is looked at, so no onset is given. A clear window, in which it stays under 1 just above the plasmon, is looked for only where the plasmon lies under 5 eV.", "Between 0.5 and 5 eV, a small sphere of it in water absorbs with its most prominent peak at 2.44 eV, where its cross-section for each volume is 52 μm² per μm³ and ε is −1.7 + 4.3i. The sphere's plasmon needs ε₁ near −3.5 and a small ε₂."]}, "run_times": {"this_property": ["r²SCAN single point with independent-particle optics (4 atoms, 1,024 k-points, 80 bands, k·p interpolation between the k-points): 28 s on 4 vCPUs (AMD EPYC)."]}}